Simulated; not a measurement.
{"formula": "ZrGeO4", "space_group": "I4_1/amd", "property": "Seebeck coefficient against doping and temperature", "of": {"carriers": "holes"}, "method": {"name": "Boltzmann equation at a constant relaxation time, on r²SCAN's bands with spin–orbit coupling", "program": "The DFT code and BoltzTraP2 26.3.1", "known_error": "In our only tests with gaps over 1 eV in r²SCAN, on three oxides and TiCoSb, whose gaps reach 2.2 eV, it fell short of all 14 measured coefficients, typically by a third."}, "notes": ["BoltzTraP2 interpolated the bands from 115 k-points that symmetry leaves distinct, and misses further points near the edges by about 2 meV.", "Each mass is that of one parabolic band with as many holes and the same conductivity or Seebeck coefficient.", "The values without an axis are for grains of all orientations side by side.", "While one sign of carrier conducts, the coefficient depends on how the relaxation time changes with energy, and not on its length. The second set of values has scattering in proportion to the density of states, which in doped crystals missed measurements by more, nearly always falling short, and sometimes had the wrong sign.", "Doping only moves the Fermi level in the static crystal's bands, which is crude at 10²¹ per cm³. Phonon drag and polarons are left out, and whether the crystal can be so doped or so heated isn't calculated.", "The remaining notes are on the crystal's structure and ground state.", "The gap in r²SCAN is typically 20 to 30% too narrow, by our tests."], "caution": "Some of these results are doubtful; see the notes after them.", "structure": {"origin_choice": 2, "cell": {"a": 6.712, "c": 6.276}, "sites": [["Zr", "4a", 0, 0.75, 0.125], ["Ge", "4b", 0, 0.25, 0.375], ["O", "16h", 0, 0.0626, 0.1828]], "relaxed_in": "r²SCAN", "starting_structure": "a calculated one from the Open Quantum Materials Database"}, "values": {"net_doping_per_cm3": [1e+18, 1e+19, 1e+20, 1e+21], "seebeck_coefficient_microvolt_per_K": {"300 K": [697, 499, 307, 145], "600 K": [806, 608, 411, 222], "900 K": [856, 658, 460, 265]}, "seebeck_coefficient_with_scattering_by_density_of_states_microvolt_per_K": {"300 K": [612, 414, 222, 82], "600 K": [723, 525, 329, 150], "900 K": [785, 587, 390, 200]}, "seebeck_coefficient_by_axis_microvolt_per_K": {"a": {"300 K": [690, 492, 300, 141], "600 K": [799, 601, 404, 216], "900 K": [849, 650, 452, 258]}, "c": {"300 K": [734, 536, 341, 163], "600 K": [833, 635, 437, 244], "900 K": [882, 684, 485, 289]}}, "conductivity_over_relaxation_time_1e18_per_ohm_m_s": {"300 K": [0.011, 0.11, 1.1, 11], "600 K": [0.0099, 0.099, 0.99, 9.6], "900 K": [0.0086, 0.086, 0.86, 8.3]}, "conductivity_over_relaxation_time_by_axis_1e18_per_ohm_m_s": {"a": {"300 K": [0.014, 0.14, 1.4, 13], "600 K": [0.012, 0.12, 1.2, 11], "900 K": [0.01, 0.1, 1.0, 9.6]}, "c": {"300 K": [0.005, 0.05, 0.52, 6.1], "600 K": [0.0059, 0.059, 0.59, 6.1], "900 K": [0.0058, 0.058, 0.58, 5.8]}}, "fermi_level_below_the_valence_band_top_eV": {"300 K": [-0.14, -0.08, -0.02, 0.07], "600 K": [-0.35, -0.23, -0.11, 0.03], "900 K": [-0.58, -0.4, -0.22, -0.03]}, "conductivity_mass_in_electron_masses": {"300 K": [2.6, 2.6, 2.6, 2.6], "600 K": [2.8, 2.8, 2.8, 2.9], "900 K": [3.3, 3.3, 3.3, 3.4]}, "seebeck_mass_in_electron_masses": {"300 K": [4.8, 4.8, 5.0, 5.8], "600 K": [5.6, 5.6, 5.7, 5.8], "900 K": [5.5, 5.5, 5.5, 5.5]}, "highest_power_factor_over_relaxation_time_1e10_W_per_m_K2_s": {"300 K": 23, "600 K": 47, "900 K": 58}, "doping_at_that_power_factor_per_cm3": {"300 K": 1e+21, "600 K": 1e+21, "900 K": 1e+21}, "seebeck_coefficient_at_that_power_factor_microvolt_per_K": {"300 K": 145, "600 K": 222, "900 K": 265}, "gap_of_these_bands_eV": 5.12}, "ground_state": {"method": "r²SCAN", "program": "dft", "energy_above_hull_meV_per_atom": 20, "magnetic_order": "none"}, "notes_on_the_results": {"notes": ["The bands have a gap of 5.12 eV, against a gap of 5.12 eV without spin–orbit coupling.", "Within 0.3 eV of their top, the valence bands have maxima at Γ (one valley), at the zone-boundary point k = (0.5, 0, 0.5) (4 valleys, 0.06 eV lower), at Γ (one valley, 0.15 eV lower), at Γ (one valley, 0.19 eV lower) and further off at other points. Here k is in the reciprocal axes of the conventional cell. Valleys with a barrier of under 15 meV between them count as one.", "The highest power factor is sought among the dopings of 10¹⁷ to 10²¹ per cm³ that give the coefficient the carriers' own sign, and leave the Fermi level within 0.5 eV of the gap. At 300, 600 and 900 K it is still rising at one of those limits.", "The remaining notes are on the crystal's structure and ground state.", "The crystal lies 20 meV per atom above another structure of this formula, a measured one (COD 1542115) in space group I4_1/a."]}, "run_times": {"this_property": ["r²SCAN+SOC single point with band energies, 3 runs (12 atoms, 4×4×4 k-mesh): from 9 s (bands at 36 k-points) to 15 s (bands at 95 k-points) on 16 vCPUs (AMD EPYC), summing to 33 s.", "BoltzTraP2, band interpolation and Boltzmann transport (12 atoms, 14 bands, 115 irreducible k-points): 10 s on 4 vCPUs (AMD EPYC).", "BoltzTraP2, band interpolation and search for valleys (12 atoms, 14 bands, 115 irreducible k-points): 4 s on 4 vCPUs (AMD EPYC).", "Together these used 9.7 vCPU-minutes."]}}